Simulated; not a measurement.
{"formula": "K2NaFeH6", "space_group": "C2/c", "property": "magnetic ground state among collinear orders", "method": {"name": "r²SCAN", "program": "dft", "known_error": "On insulators without a U in our tests, it told rightly whether a magnet has a net moment or is an antiferromagnet in 124 of 135, missed measured ordered moments by 0.4 μB on average, and gave an order to 9 of 22 that really have none. Its competing phases and elements may have used any of our builds. Put on one zero, their energies agreed within 0.13 meV per atom in nine of ten, but about one magnetic run in fifty ended in another state."}, "notes": ["The moments are spins alone, and a site's is that within a sphere whose radius is about 0.4 of its atom's shortest bond."], "caution": "Some of these results are doubtful; see the notes after them.", "values": {"magnetic_order": "antiferromagnetic", "kind_of_order_is_decided_in_this_method": true, "net_moment_μB_per_formula_unit": 0.0, "site_moments_μB": {"Fe": [0.88, -0.88]}, "list_of_orders": [{"order": "the ground state's order (spins opposed in all of the Fe–Fe pairs at 5.58 Å, half at 5.60 Å and all at 5.61 Å)", "energy_meV_per_magnetic_atom": -1.4}, {"order": "spins opposed in half of the Fe–Fe pairs at 5.58 Å, 3/4 at 5.60 Å and half at 5.61 Å", "energy_meV_per_magnetic_atom": -1.2}, {"order": "spins opposed in none of the Fe–Fe pairs at 5.58 Å, all at 5.60 Å and none at 5.61 Å", "energy_meV_per_magnetic_atom": -1.1}, {"order": "spins opposed in none of the Fe–Fe pairs at 5.58 Å, half at 5.60 Å and all at 5.61 Å", "energy_meV_per_magnetic_atom": -1.0}, {"order": "parallel spins", "energy_meV_per_magnetic_atom": 0}]}, "structure": {"cell": {"a": 7.915, "b": 7.913, "c": 7.914, "beta": 90.37}, "sites": [["K", "4e", 0, 0.0006, 0.25], ["K", "4e", 0, 0.5005, 0.25], ["Na", "4c", 0.25, 0.25, 0], ["Fe", "4d", 0.25, 0.25, 0.5], ["H", "8f", 0.0453, 0.2541, 0.504], ["H", "8f", 0.2457, 0.2447, 0.7046], ["H", "8f", 0.2459, 0.4547, 0.4955]], "relaxed_in": "r²SCAN", "starting_structure": "a calculated one from the Open Quantum Materials Database"}, "ground_state": {"method": "r²SCAN", "program": "dft", "energy_above_hull_meV_per_atom": 0}, "notes_on_the_results": {"notes": ["By their coarse meshes of k-points, the list's energies can be several meV off.", "The crystal's structure is within 0.1 Å of space group Fm-3m.", "Spins are opposed in all of the Fe–Fe pairs at 5.58 Å and in half at 5.60 Å. The spins form alternating (100) layers, 4.0 Å apart.", "This is the lowest state found from nine collinear starts. The list's distances and energies, per Fe, are from rougher runs with fewer k-points, on the structure relaxed from parallel spins. With the full k-points, and relaxed only where that promised a gain, this state lies 1.4 meV per Fe below parallel spins. Relaxing this order promised next to no gain, so its structure is the one to which the parallel start relaxed. The list leaves out further states, from −0.8 up.", "Without a U, the gap in r²SCAN of a compound with moments on an open d shell can be several times too narrow."]}}